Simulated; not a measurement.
{"formula": "Sr2AgSn2", "space_group": "C2/m", "property": "plasma frequency and Fermi velocity", "method": {"name": "r²SCAN", "program": "The DFT code and BoltzTraP2 26.3.1", "known_error": "In our tests on 28 metals, its plasma frequencies missed the measured ones by 13% in the median and were mostly too high, most of all in the magnets Fe and FeSn, at 1.7 and 2.6 times the measured."}, "notes": ["BoltzTraP2 interpolated the bands from 614 irreducible k-points. The sums over the Fermi surface are at 300 K, without spin–orbit coupling. The plasma frequency is Drude's, unscreened. All electrons are taken to have one mean free path λ, which isn't calculated. Correlations that make electrons heavier are left out."], "structure": {"cell": {"a": 11.831, "b": 4.901, "c": 11.891, "beta": 118.14}, "sites": [["Sr", "4i", 0.0212, 0, 0.3351], ["Sr", "4i", 0.1883, 0, 0.1083], ["Ag", "4i", 0.2731, 0, 0.6547], ["Sn", "4i", 0.3599, 0, 0.4376], ["Sn", "4i", 0.4835, 0, 0.1153]], "relaxed_in": "r²SCAN", "starting_structure": "a calculated one from the Alexandria database"}, "values": {"plasma_frequency_eV": 2.73, "rms_fermi_velocity_1e5_m_per_s": 4.78, "resistivity_times_mean_free_path_1e-16_ohm_m2": 32.9, "lowest_plasma_frequency_eV": 1.9, "highest_plasma_frequency_eV": 3.42, "resistivity_times_mean_free_path_along_best_axis_1e-16_ohm_m2": 22.1, "resistivity_times_mean_free_path_along_worst_axis_1e-16_ohm_m2": 64.1}, "ground_state": {"method": "r²SCAN", "program": "dft", "energy_above_hull_meV_per_atom": 15, "magnetic_order": "none"}, "notes_on_the_results": {"notes": ["The plasma frequency is 3.42 eV along b, 2.66 at 10° from a and 1.90 at 10° from the normal to the ab plane, with a root mean square of 2.73. On their own k-mesh, these sums have 0.38 states per eV and atom at the Fermi level.", "The resistivity times λ is 22.1 × 10⁻¹⁶ Ω m² along b, 32.9 at 6° from a and 64.1 at 6° from the normal to the ab plane, with a harmonic mean of 32.9."]}, "run_times": {"this_property": ["r²SCAN single point with band energies, 5 runs (10 atoms, 192 k-points): from 15 s (bands at 82 k-points) to 33 s (bands at 320 k-points) on 16 vCPUs (AMD EPYC), summing to 2.2 min.", "BoltzTraP2, band interpolation and Boltzmann transport, 3 runs (10 atoms, 4 bands): from 3 s (221 irreducible k-points) to 5 s (614 irreducible k-points) on 4 vCPUs (AMD EPYC), summing to 12 s.", "Together these used 37 vCPU-minutes."]}}